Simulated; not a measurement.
{"formula": "Mg2Al4Si5O18", "space_group": "P1", "property": "electric field gradients and quadrupole couplings", "method": {"name": "r²SCAN", "program": "dft", "known_error": "In our tests on 74 crystals, 83 quadrupole couplings of various elements lay typically 10% from the measured ones, and within 25% four times in five, though small ones can be far off."}, "notes": ["The gradients are for atoms at rest. Vzz is the tensor's principal value of largest size. A coupling is the size of eQVzz/h, for the isotope's tabulated quadrupole moment Q (Stone, IAEA, INDC(NDS)-0833, 2021). A site's number counts its element's sites in the structure's order.", "The remaining notes are on the crystal's structure and ground state.", "The gap in r²SCAN is typically 20 to 30% too narrow, by our tests."], "caution": "Some of these results are doubtful; see the notes after them.", "structure": {"cell": {"a": 9.38, "b": 9.708, "c": 9.777, "alpha": 60.63, "beta": 89.94, "gamma": 89.95}, "sites": [["Mg", "1a", 0, 0, 0], ["Mg", "1a", 0.0002, 0.3357, 0.3388], ["Mg", "1a", 0.5022, 0.0008, 0.9989], ["Mg", "1a", 0.5029, 0.3334, 0.3428], ["Al", "1a", 0.0004, 0.1669, 0.1687], ["Al", "1a", 0.251, 0.4118, 0.5607], ["Al", "1a", 0.5017, 0.1668, 0.1694], ["Al", "1a", 0.5009, 0.1708, 0.6641], ["Al", "1a", 0.502, 0.6676, 0.17], ["Al", "1a", 0.7507, 0.0311, 0.5618], ["Al", "1a", 0.7501, 0.5553, 0.4062], ["Al", "1a", 0.9988, 0.6671, 0.1715], ["Si", "1a", -0.0001, 0.1702, 0.6653], ["Si", "1a", 0.2489, 0.5667, 0.0362], ["Si", "1a", 0.2494, 0.784, 0.2847], ["Si", "1a", 0.2507, 0.0452, 0.3986], ["Si", "1a", 0.2514, 0.2964, 0.9356], ["Si", "1a", 0.25, 0.936, 0.7678], ["Si", "1a", 0.7505, 0.2921, 0.7792], ["Si", "1a", 0.751, 0.7699, 0.9358], ["Si", "1a", 0.7523, 0.3966, 0.0483], ["Si", "1a", 0.753, 0.9371, 0.2823], ["O", "1a", 0.0957, 0.3163, 0.5451], ["O", "1a", 0.1037, 0.022, 0.7906], ["O", "1a", 0.1091, 0.1539, 0.3224], ["O", "1a", 0.1104, 0.1849, 0.0151], ["O", "1a", 0.1102, 0.8156, 0.1714], ["O", "1a", 0.1107, 0.5348, 0.147], ["O", "1a", 0.2408, 0.7489, 0.8893], ["O", "1a", 0.2432, 0.6081, 0.4241], ["O", "1a", 0.2481, 0.439, 0.9769], ["O", "1a", 0.2483, 0.9085, 0.3504], ["O", "1a", 0.2498, 0.9716, 0.5878], ["O", "1a", 0.2538, 0.3673, 0.7528], ["O", "1a", 0.3884, 0.014, 0.803], ["O", "1a", 0.3914, 0.1849, 0.0169], ["O", "1a", 0.3917, 0.5406, 0.1377], ["O", "1a", 0.3917, 0.8132, 0.1767], ["O", "1a", 0.3922, 0.1521, 0.3222], ["O", "1a", 0.3908, 0.3163, 0.5284], ["O", "1a", 0.6, 0.5248, 0.3205], ["O", "1a", 0.6071, 0.1545, 0.5291], ["O", "1a", 0.6087, 0.322, 0.1518], ["O", "1a", 0.6096, 0.0179, 0.1746], ["O", "1a", 0.6099, 0.8033, 0.0143], ["O", "1a", 0.6122, 0.1776, 0.8103], ["O", "1a", 0.7505, 0.4359, 0.6076], ["O", "1a", 0.7505, 0.8789, 0.752], ["O", "1a", 0.7526, 0.5843, 0.9802], ["O", "1a", 0.7543, 0.7541, 0.3438], ["O", "1a", 0.7589, 0.3458, 0.912], ["O", "1a", 0.7618, 0.9841, 0.416], ["O", "1a", 0.8914, 0.0219, 0.1662], ["O", "1a", 0.8932, 0.3202, 0.1572], ["O", "1a", 0.8933, 0.8037, 0.0131], ["O", "1a", 0.8986, 0.1831, 0.7983], ["O", "1a", 0.9005, 0.5224, 0.3214], ["O", "1a", 0.9061, 0.1434, 0.5438]], "relaxed_in": "r²SCAN", "starting_structure": "a calculated one from the Alexandria database"}, "values": {"sites": {"Mg1": {"Vzz_1e21_V_per_m2": 0.89, "asymmetry": 0.13, "isotope": "25Mg", "quadrupole_coupling_size_MHz": 4.27, "highest_NQR_line_MHz": 1.28}, "Mg2": {"Vzz_1e21_V_per_m2": -1.83, "asymmetry": 0.99, "isotope": "25Mg", "quadrupole_coupling_size_MHz": 8.81, "highest_NQR_line_MHz": 2.33}, "Mg3": {"Vzz_1e21_V_per_m2": 0.85, "asymmetry": 0.54, "isotope": "25Mg", "quadrupole_coupling_size_MHz": 4.1, "highest_NQR_line_MHz": 1.17}, "Mg4": {"Vzz_1e21_V_per_m2": 1.36, "asymmetry": 0.64, "isotope": "25Mg", "quadrupole_coupling_size_MHz": 6.54, "highest_NQR_line_MHz": 1.84}, "Al1": {"Vzz_1e21_V_per_m2": 2.66, "asymmetry": 0.33, "Vzz_axis": "at 64° to its shortest bond (to O)", "isotope": "27Al", "quadrupole_coupling_size_MHz": 9.43, "highest_NQR_line_MHz": 2.77}, "Al2": {"Vzz_1e21_V_per_m2": 1.83, "asymmetry": 0.25, "Vzz_axis": "at 62° to its shortest bond (to O)", "isotope": "27Al", "quadrupole_coupling_size_MHz": 6.49, "highest_NQR_line_MHz": 1.92}, "Al3": {"Vzz_1e21_V_per_m2": 2.32, "asymmetry": 0.23, "Vzz_axis": "at 63° to its shortest bond (to O)", "isotope": "27Al", "quadrupole_coupling_size_MHz": 8.23, "highest_NQR_line_MHz": 2.44}, "Al4": {"Vzz_1e21_V_per_m2": 3.18, "asymmetry": 0.07, "Vzz_axis": "at 78° to its shortest bond (to O)", "isotope": "27Al", "quadrupole_coupling_size_MHz": 11.3, "highest_NQR_line_MHz": 3.37}, "Al5": {"Vzz_1e21_V_per_m2": 2.44, "asymmetry": 0.99, "isotope": "27Al", "quadrupole_coupling_size_MHz": 8.65, "highest_NQR_line_MHz": 2.29}, "Al6": {"Vzz_1e21_V_per_m2": 1.94, "asymmetry": 0.23, "Vzz_axis": "at 77° to its shortest bond (to O)", "isotope": "27Al", "quadrupole_coupling_size_MHz": 6.89, "highest_NQR_line_MHz": 2.05}, "Al7": {"Vzz_1e21_V_per_m2": 0.64, "asymmetry": 0.2, "Vzz_axis": "at 34° to its shortest bond (to O)", "isotope": "27Al", "quadrupole_coupling_size_MHz": 2.26, "highest_NQR_line_MHz": 0.672}, "Al8": {"Vzz_1e21_V_per_m2": 2.71, "asymmetry": 0.97, "isotope": "27Al", "quadrupole_coupling_size_MHz": 9.59, "highest_NQR_line_MHz": 2.55}, "Si1": {"Vzz_1e21_V_per_m2": 3.08, "asymmetry": 0.27}, "Si2": {"Vzz_1e21_V_per_m2": 1.78, "asymmetry": 0.77}, "Si3": {"Vzz_1e21_V_per_m2": -1.56, "asymmetry": 0.36}, "Si4": {"Vzz_1e21_V_per_m2": -0.96, "asymmetry": 0.6}, "Si5": {"Vzz_1e21_V_per_m2": -2.53, "asymmetry": 0.39}, "Si6": {"Vzz_1e21_V_per_m2": 1.94, "asymmetry": 0.53}, "Si7": {"Vzz_1e21_V_per_m2": 2.88, "asymmetry": 0.96}, "Si8": {"Vzz_1e21_V_per_m2": -2.39, "asymmetry": 0.63}, "Si9": {"Vzz_1e21_V_per_m2": 1.53, "asymmetry": 0.25}, "Si10": {"Vzz_1e21_V_per_m2": -2.62, "asymmetry": 0.66}, "O1": {"Vzz_1e21_V_per_m2": 6.0, "asymmetry": 0.56, "isotope": "17O", "quadrupole_coupling_size_MHz": 3.71, "highest_NQR_line_MHz": 1.06}, "O2": {"Vzz_1e21_V_per_m2": 8.49, "asymmetry": 0.64, "isotope": "17O", "quadrupole_coupling_size_MHz": 5.25, "highest_NQR_line_MHz": 1.47}, "O3": {"Vzz_1e21_V_per_m2": 6.06, "asymmetry": 0.79, "isotope": "17O", "quadrupole_coupling_size_MHz": 3.75, "highest_NQR_line_MHz": 1.03}, "O4": {"Vzz_1e21_V_per_m2": 5.58, "asymmetry": 0.89, "isotope": "17O", "quadrupole_coupling_size_MHz": 3.45, "highest_NQR_line_MHz": 0.931}, "O5": {"Vzz_1e21_V_per_m2": 5.84, "asymmetry": 0.78, "isotope": "17O", "quadrupole_coupling_size_MHz": 3.62, "highest_NQR_line_MHz": 0.992}, "O6": {"Vzz_1e21_V_per_m2": 5.44, "asymmetry": 0.84, "isotope": "17O", "quadrupole_coupling_size_MHz": 3.37, "highest_NQR_line_MHz": 0.914}, "O7": {"Vzz_1e21_V_per_m2": 10.6, "asymmetry": 0.05, "isotope": "17O", "quadrupole_coupling_size_MHz": 6.54, "highest_NQR_line_MHz": 1.96}, "O8": {"Vzz_1e21_V_per_m2": 7.0, "asymmetry": 0.03, "isotope": "17O", "quadrupole_coupling_size_MHz": 4.33, "highest_NQR_line_MHz": 1.3}, "O9": {"Vzz_1e21_V_per_m2": 9.92, "asymmetry": 0.0, "isotope": "17O", "quadrupole_coupling_size_MHz": 6.14, "highest_NQR_line_MHz": 1.84}, "O10": {"Vzz_1e21_V_per_m2": 10.1, "asymmetry": 0.03, "isotope": "17O", "quadrupole_coupling_size_MHz": 6.24, "highest_NQR_line_MHz": 1.87}, "O11": {"Vzz_1e21_V_per_m2": 10.5, "asymmetry": 0.04, "isotope": "17O", "quadrupole_coupling_size_MHz": 6.48, "highest_NQR_line_MHz": 1.94}, "O12": {"Vzz_1e21_V_per_m2": 6.79, "asymmetry": 0.02, "isotope": "17O", "quadrupole_coupling_size_MHz": 4.2, "highest_NQR_line_MHz": 1.26}, "O13": {"Vzz_1e21_V_per_m2": 6.64, "asymmetry": 0.66, "isotope": "17O", "quadrupole_coupling_size_MHz": 4.11, "highest_NQR_line_MHz": 1.15}, "O14": {"Vzz_1e21_V_per_m2": 5.74, "asymmetry": 0.84, "isotope": "17O", "quadrupole_coupling_size_MHz": 3.55, "highest_NQR_line_MHz": 0.964}, "O15": {"Vzz_1e21_V_per_m2": 5.63, "asymmetry": 0.75, "isotope": "17O", "quadrupole_coupling_size_MHz": 3.48, "highest_NQR_line_MHz": 0.961}, "O16": {"Vzz_1e21_V_per_m2": 6.03, "asymmetry": 0.76, "isotope": "17O", "quadrupole_coupling_size_MHz": 3.73, "highest_NQR_line_MHz": 1.03}, "O17": {"Vzz_1e21_V_per_m2": 6.3, "asymmetry": 0.66, "isotope": "17O", "quadrupole_coupling_size_MHz": 3.9, "highest_NQR_line_MHz": 1.09}, "O18": {"Vzz_1e21_V_per_m2": -3.39, "asymmetry": 0.68, "isotope": "17O", "quadrupole_coupling_size_MHz": 2.1, "highest_NQR_line_MHz": 0.585}, "O19": {"Vzz_1e21_V_per_m2": -3.24, "asymmetry": 0.87, "isotope": "17O", "quadrupole_coupling_size_MHz": 2.01, "highest_NQR_line_MHz": 0.542}, "O20": {"Vzz_1e21_V_per_m2": -2.94, "asymmetry": 0.56, "isotope": "17O", "quadrupole_coupling_size_MHz": 1.82, "highest_NQR_line_MHz": 0.518}, "O21": {"Vzz_1e21_V_per_m2": 6.24, "asymmetry": 0.65, "isotope": "17O", "quadrupole_coupling_size_MHz": 3.86, "highest_NQR_line_MHz": 1.08}, "O22": {"Vzz_1e21_V_per_m2": 5.62, "asymmetry": 0.81, "isotope": "17O", "quadrupole_coupling_size_MHz": 3.48, "highest_NQR_line_MHz": 0.948}, "O23": {"Vzz_1e21_V_per_m2": 6.07, "asymmetry": 0.77, "isotope": "17O", "quadrupole_coupling_size_MHz": 3.76, "highest_NQR_line_MHz": 1.03}, "O24": {"Vzz_1e21_V_per_m2": 6.6, "asymmetry": 0.61, "isotope": "17O", "quadrupole_coupling_size_MHz": 4.08, "highest_NQR_line_MHz": 1.15}, "O25": {"Vzz_1e21_V_per_m2": 6.99, "asymmetry": 0.05, "isotope": "17O", "quadrupole_coupling_size_MHz": 4.33, "highest_NQR_line_MHz": 1.3}, "O26": {"Vzz_1e21_V_per_m2": 6.97, "asymmetry": 0.05, "isotope": "17O", "quadrupole_coupling_size_MHz": 4.31, "highest_NQR_line_MHz": 1.29}, "O27": {"Vzz_1e21_V_per_m2": 10.2, "asymmetry": 0.01, "isotope": "17O", "quadrupole_coupling_size_MHz": 6.31, "highest_NQR_line_MHz": 1.89}, "O28": {"Vzz_1e21_V_per_m2": 6.65, "asymmetry": 0.07, "isotope": "17O", "quadrupole_coupling_size_MHz": 4.12, "highest_NQR_line_MHz": 1.23}, "O29": {"Vzz_1e21_V_per_m2": 10.5, "asymmetry": 0.05, "isotope": "17O", "quadrupole_coupling_size_MHz": 6.52, "highest_NQR_line_MHz": 1.96}, "O30": {"Vzz_1e21_V_per_m2": 6.63, "asymmetry": 0.11, "isotope": "17O", "quadrupole_coupling_size_MHz": 4.1, "highest_NQR_line_MHz": 1.23}, "O31": {"Vzz_1e21_V_per_m2": 5.41, "asymmetry": 0.84, "isotope": "17O", "quadrupole_coupling_size_MHz": 3.35, "highest_NQR_line_MHz": 0.909}, "O32": {"Vzz_1e21_V_per_m2": 6.07, "asymmetry": 0.69, "isotope": "17O", "quadrupole_coupling_size_MHz": 3.76, "highest_NQR_line_MHz": 1.05}, "O33": {"Vzz_1e21_V_per_m2": 5.88, "asymmetry": 0.83, "isotope": "17O", "quadrupole_coupling_size_MHz": 3.64, "highest_NQR_line_MHz": 0.991}, "O34": {"Vzz_1e21_V_per_m2": 8.47, "asymmetry": 0.6, "isotope": "17O", "quadrupole_coupling_size_MHz": 5.24, "highest_NQR_line_MHz": 1.48}, "O35": {"Vzz_1e21_V_per_m2": -3.29, "asymmetry": 0.87, "isotope": "17O", "quadrupole_coupling_size_MHz": 2.04, "highest_NQR_line_MHz": 0.55}, "O36": {"Vzz_1e21_V_per_m2": 5.48, "asymmetry": 0.55, "isotope": "17O", "quadrupole_coupling_size_MHz": 3.39, "highest_NQR_line_MHz": 0.966}}}, "ground_state": {"method": "r²SCAN", "program": "dft", "energy_above_hull_meV_per_atom": 23, "magnetic_order": "none"}, "notes_on_the_results": {"notes": ["By Löwdin's projections, Al1's p orbital along the axis of Vzz holds 0.35 electrons, and the two across it 0.41 each on average; Al4's p orbital along the axis of Vzz holds 0.37 electrons, and the two across it 0.41 each on average; Al8's p orbital along the axis of Vzz holds 0.36 electrons, and the two across it 0.41 each on average. These counts move charge from anions to cations, so they compare only between sites with like neighbours, and to about 0.03 electron. In our tests an imbalance of under 0.2 electron followed the gradient poorly.", "Where the asymmetry is near 1, Vzz's sign and axis say little.", "The remaining notes are on the crystal's structure and ground state.", "Another structure of this formula, one from the Materials Project in space group Cccm, lies 23 meV per atom below the crystal."]}, "run_times": {"this_property": ["r²SCAN single point with electric field gradients (58 atoms, 4×4×4 k-mesh): 76 s on 16 vCPUs (Intel Xeon).", "r²SCAN single point (58 atoms, 4×4×4 k-mesh): 1.7 min on 16 vCPUs (Intel Xeon).", "Together these used 47 vCPU-minutes."]}}